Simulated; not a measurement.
{"molecule": "RuMe(CO)2", "what": "How dicarbonyl(methyl)ruthenium ionises, takes up an electron and breaks into ions, in the gas", "formula": "C3H3O2Ru", "ligands": {"Me": "methyl", "CO": "carbonyl"}, "about": "Each species is calculated as one molecule in vacuum, in its lowest form found. Molecules are chosen to fill series, and some have never been made.", "series": ["The ions of MMe(CO)2, in the gas", "The ions of Ru(CO)2X, in the gas", "The ions of RuMe(CO)ₙ, in the gas", "Ions by the loss of Me from MMe(CO)2, in the gas", "Ions by the loss of X from Ru(CO)2X, in the gas", "Ions by the loss of Me from RuMe(CO)ₙ, in the gas", "Ions by the loss of CO from MMe(CO)2, in the gas", "Ions by the loss of CO from Ru(CO)2X, in the gas"], "method": {"program": "PySCF 2.15.1, with density fitting. Our own code converges most of its orbitals, by direct minimisation, moves the atoms, and does some of its sums in a faster order.", "structures": "Relaxed in ωB97X-D3(BJ) and def2-TZVP (def2-SVP on C and H past 12 atoms), with core potentials beyond Kr, and with diffuse s and p functions for an anion. Differences of its forces gave the harmonic vibrations. Hirshfeld's charges and spins rest on spherical, spin-restricted Hartree–Fock atoms in their ground configurations, with fractional fillings.", "search": "A neutral's shapes, conformers and spins were searched with the learned potential OrbMol-v2, and then with DFT. Each ion was relaxed in its likely spins, first in def2-SVP, from the neutral's structure, from forms that the potential proposed and, with up to 8 atoms, from stretched and bent ones. It's the lowest form that any start reached, even if its bonds changed. Other isomers weren't searched for, and may lie lower.", "energies": "Differences of single points on those structures, with all electrons and scalar relativity (X2C), in x2c-TZVPPall with diffuse s, p and d functions (on H, x2c-TZVPall with a diffuse s). Each electronic state is the lowest found in ωB97X-D3(BJ), and the other methods start from it. Open shells are unrestricted, and so is a singlet where that was found to lower it. The main method is ωB97M-V, whose VV10 term is added after convergence, and B2GP-PLYP is a double hybrid. Each species has the spin that is lowest in ωB97M-V, unless all three other functionals put another lower. PBE0, and r²SCAN more so, tend to spread a hole or an extra electron too widely, which makes such ions too stable. An anion counts only if it holds its electron, in ωB97M-V and at its own structure, since the energy of one that doesn't depends on the basis.", "CCSD(T)": "On BHandHLYP's determinant of the same state, in x2c-QZVPPall with diffuse s to f functions (on H, x2c-TZVPPall with diffuse s and p). The empty orbitals are cut to the natural ones with fillings over about 10⁻⁴, and MP2 adds the rest. The valence is correlated, with the outer core of groups 1 to 12 and the filled d shell of groups 13 and 14. It isn't extrapolated to a complete basis.", "shared_terms": "Every method's value includes the same spin–orbit shift, from two-component X2C with Boettger's screening, in a split-valence basis, with 30% exact and 70% non-collinear Slater exchange, whose spin part is scaled where a transition metal's spin would otherwise change. In tests that scaling itself lowered a state by up to 0.14 eV (2% of an ionisation energy), and which states had it isn't recorded. The shift can also miss much of a degenerate level's lowering, which matters most in small radicals of heavy metals. Adiabatic values and thresholds are for 0 K, with the same unscaled zero-point energies. Vertical ones have none. An affinity is positive where the anion lies below the neutral.", "neutrals_whose_search_was_refined_in_PBE0-D3(BJ)_in_dft": ["RuMe(CO)2", "Ru(CO)2", "CH3", "CO"]}, "checks_against_measurements": ["On 24 measured vertical ionisation energies of transition metals' compounds (d⁰ and d¹⁰ halides and oxides, metallocenes and two carbonyls), ωB97M-V is off by a mean of 0.22 eV (2.3%), which passes the limit of 5% that was set beforehand, as do its trends. It had no case like this one, so this counts as unchecked.", "On 23 measured adiabatic ionisation energies of transition metals' compounds (small oxides, carbonyls, Cp compounds and three monofluorides), ωB97M-V is off by a mean of 0.22 eV (2.9%), which passes the limit of 5% that was set beforehand, as do its trends. It had no case like this one, so this counts as unchecked.", "On 36 measured adiabatic electron affinities of transition metals' compounds (mostly oxides and carbonyls, with only two halides), ωB97M-V is off by a mean of 0.20 eV (9.8%), which passes the limit of 12% that was set beforehand, as do its trends. It had no case like this one, so this counts as unchecked.", "On 14 measured vertical detachment energies (two thirds of them of metal halides' closed-shell anions), ωB97M-V is off by a mean of 0.13 eV (2.7%), but that is too few to judge. It gave no value for 1 more. Its mean signed error is -2.0%, and its largest is 0.22 eV. Its differences between related molecules are 17% off, and 5 of the 5 that are clearly not zero have the right sign. The other methods' mean errors are PBE0-D3(BJ) 11.1% on 14, r²SCAN-D4 15.0% on 14, B2GP-PLYP-D3(BJ) 5.4% on 14, CCSD(T) 1.2% on 14.", "On 16 measured thresholds of dissociative ionisation (of halomethanes, three hydrides and three carbonyls), ωB97M-V is off by a mean of 0.25 eV (2.1%), which passes the limit of 3% that was set beforehand, as do its trends. It had no case like this one, so this counts as unchecked.", "Vertical affinities and the other thresholds have no check of their own."], "check_of_the_search": "120 of these molecules, of up to 25 atoms, were drawn at random and calculated again from other starts, with twice the search. Of 63 main-group ones, 59 kept their ionisation energies and adiabatic affinity within 0.05 eV (about 0.5% of an ionisation energy), and in 1 a value changed by over 0.2 eV or only one search found the ion. Of 57 with a transition metal, 54 kept their ionisation energies and adiabatic affinity within 0.05 eV (about 0.5% of an ionisation energy), and in none a value changed by over 0.2 eV or only one search found the ion.", "check_in_a_second_code": "Psi4 1.11 repeated ωB97M-V's single points for 56 small molecules drawn at random, from its own first guess and with no search for the electronic state. Of 99 adiabatic ionisation energies and affinities, 88 agree within 0.02 eV (about 0.2% of an ionisation energy, or 1% of an affinity), and 9 differ by over 0.1 eV. In 8 of those Psi4's total energies are the higher, as they would be if it stopped in a higher state. The median difference is 0.3 meV. ", "doubts": ["Some of these results are doubtful; see the notes after them."], "ionisation": {"vertical_ionisation_energy": {"eV": {"ωB97M-V": 8.64, "PBE0-D3(BJ)": 8.72, "r²SCAN-D4": 8.8, "B2GP-PLYP-D3(BJ)": 8.88, "CCSD(T)": 8.74}, "agreement": "They agree on its sign, and span 0.24 eV (3% of ωB97M-V's).", "of_which_eV": {"spin–orbit": -0.01}}, "adiabatic_ionisation_energy": {"eV": {"ωB97M-V": 7.14, "PBE0-D3(BJ)": 7.2, "r²SCAN-D4": 7.21, "B2GP-PLYP-D3(BJ)": 7.16, "CCSD(T)": 7.12}, "agreement": "They agree on its sign, and span 0.09 eV (1% of ωB97M-V's).", "of_which_eV": {"zero-point": 0.06, "spin–orbit": 0.01}}, "the_ion's_relaxation_from_the_neutral's_structure_in_ωB97M-V_eV": -1.59, "the_orbital_that_is_emptied_in_ωB97M-V": {"percent_on": {"Ru 4d": 83, "O 2p": 7, "C 2p": 7}, "rms_radius_Å": 1.4, "without_that_electron_it_is_a": "triplet"}}, "attachment": {"vertical_electron_affinity": {"eV": {"ωB97M-V": 1.52, "PBE0-D3(BJ)": 1.58, "r²SCAN-D4": 1.68, "B2GP-PLYP-D3(BJ)": 2.12, "CCSD(T)": 1.92}, "agreement": "They agree on its sign, and span 0.60 eV (39% of ωB97M-V's).", "of_which_eV": {"spin–orbit": -0.01}}, "adiabatic_electron_affinity": {"eV": {"ωB97M-V": 1.76, "PBE0-D3(BJ)": 1.87, "r²SCAN-D4": 1.98, "B2GP-PLYP-D3(BJ)": 2.41, "CCSD(T)": 2.22}, "agreement": "They agree on its sign, and span 0.65 eV (37% of ωB97M-V's).", "of_which_eV": {"zero-point": 0.04, "spin–orbit": -0.01}}, "anion's_vertical_detachment_energy": {"eV": {"ωB97M-V": 2.1, "PBE0-D3(BJ)": 2.11, "r²SCAN-D4": 2.16, "B2GP-PLYP-D3(BJ)": 2.61, "CCSD(T)": 2.43}, "agreement": "They agree on its sign, and span 0.51 eV (24% of ωB97M-V's).", "of_which_eV": {"spin–orbit": -0.01}}, "the_ion's_relaxation_from_the_neutral's_structure_in_ωB97M-V_eV": -0.19, "the_extra_electron's_orbital_in_the_relaxed_anion_in_ωB97M-V": {"percent_on": {"Ru 4d": 74, "Ru 5s": 20, "C 2p": 4}, "rms_radius_Å": 1.4, "without_that_electron_it_is_a": "doublet"}}, "breaking": {"a_threshold_is": "The least energy that an electron has to bring, for two parts at rest in their lowest forms. An ion can appear later than that, since no barrier or rate of breaking is calculated, and attachment happens only at the molecule's resonances, which aren't calculated either. A negative threshold means that the step gives out energy. To break a bond into neutrals or an ion pair, an electron usually has to excite the molecule first, which can take several eV more than the energy given. Only the breaks that are listed were calculated, and another, such as one within a ligand or the loss of H2 or HX, may need less.", "breaks": [{"parts": [{"species": "Ru(CO)2", "name": "dicarbonylruthenium", "spins": {"Ru(CO)2": "singlet", "Ru(CO)2⁺": "doublet", "Ru(CO)2⁻": "doublet"}, "in_ωB97M-V_eV": {"adiabatic ionisation energy": 7.21, "adiabatic electron affinity": 1.18}}, {"species": "CH3", "name": "methyl radical", "spins": {"CH3": "doublet", "CH3⁺": "singlet", "CH3⁻": "singlet"}, "in_ωB97M-V_eV": {"adiabatic ionisation energy": 9.74, "adiabatic electron affinity": 0.05}}], "thresholds": [{"bond dissociation energy at 0 K": "RuMe(CO)2 → Ru(CO)2 + CH3", "eV": {"ωB97M-V": 2.3, "PBE0-D3(BJ)": 2.23, "r²SCAN-D4": 2.14, "B2GP-PLYP-D3(BJ)": 1.97, "CCSD(T)": 2.08}, "agreement": "They agree on its sign, and span 0.33 eV (14% of ωB97M-V's).", "of_which_eV": {"zero-point": -0.14, "spin–orbit": 0.01}}, {"dissociative ionisation": "e⁻ + RuMe(CO)2 → Ru(CO)2⁺ + CH3 + 2 e⁻", "eV": {"ωB97M-V": 9.51, "PBE0-D3(BJ)": 9.68, "r²SCAN-D4": 9.74, "B2GP-PLYP-D3(BJ)": 9.79, "CCSD(T)": 9.71}, "agreement": "They agree on its sign, and span 0.28 eV (3% of ωB97M-V's).", "of_which_eV": {"zero-point": -0.14, "spin–orbit": 0.0}, "dissociation_energy_of_RuMe(CO)2⁺_into_these_in_ωB97M-V_eV": 2.38}, {"dissociative ionisation": "e⁻ + RuMe(CO)2 → Ru(CO)2 + CH3⁺ + 2 e⁻", "eV": {"ωB97M-V": 12.04, "PBE0-D3(BJ)": 12.23, "r²SCAN-D4": 12.3, "B2GP-PLYP-D3(BJ)": 11.75, "CCSD(T)": 11.89}, "agreement": "They agree on its sign, and span 0.55 eV (5% of ωB97M-V's).", "of_which_eV": {"zero-point": -0.1, "spin–orbit": 0.01}, "dissociation_energy_of_RuMe(CO)2⁺_into_these_in_ωB97M-V_eV": 4.9}, {"dissociative attachment": "e⁻ + RuMe(CO)2 → Ru(CO)2⁻ + CH3", "eV": {"ωB97M-V": 1.12, "PBE0-D3(BJ)": 0.86, "r²SCAN-D4": 0.64, "B2GP-PLYP-D3(BJ)": 0.59, "CCSD(T)": 0.76}, "agreement": "They agree on its sign, and span 0.53 eV (47% of ωB97M-V's).", "of_which_eV": {"zero-point": -0.19, "spin–orbit": 0.0}, "dissociation_energy_of_RuMe(CO)2⁻_into_these_in_ωB97M-V_eV": 2.88}, {"dissociative attachment": "e⁻ + RuMe(CO)2 → Ru(CO)2 + CH3⁻", "eV": {"ωB97M-V": 2.25, "PBE0-D3(BJ)": 2.31, "r²SCAN-D4": 2.27, "B2GP-PLYP-D3(BJ)": 2.02, "CCSD(T)": 2.03}, "agreement": "They agree on its sign, and span 0.29 eV (13% of ωB97M-V's).", "of_which_eV": {"zero-point": -0.17, "spin–orbit": 0.01}, "dissociation_energy_of_RuMe(CO)2⁻_into_these_in_ωB97M-V_eV": 4.0}, {"ion pair": "e⁻ + RuMe(CO)2 → Ru(CO)2⁺ + CH3⁻ + e⁻", "eV": {"ωB97M-V": 9.46, "PBE0-D3(BJ)": 9.75, "r²SCAN-D4": 9.87, "B2GP-PLYP-D3(BJ)": 9.84, "CCSD(T)": 9.66}, "agreement": "They agree on its sign, and span 0.41 eV (4% of ωB97M-V's).", "of_which_eV": {"zero-point": -0.17, "spin–orbit": 0.0}}]}, {"parts": [{"species": "RuMe(CO)", "name": "carbonyl(methyl)ruthenium", "spins": {"RuMe(CO)": "doublet", "RuMe(CO)⁺": "triplet", "RuMe(CO)⁻": "triplet"}, "in_ωB97M-V_eV": {"adiabatic ionisation energy": 7.4, "adiabatic electron affinity": 1.13}}, {"species": "CO", "name": "carbon monoxide", "spins": {"CO": "singlet", "CO⁺": "doublet"}, "in_ωB97M-V_eV": {"adiabatic ionisation energy": 14.21}, "notes": ["No form of CO⁻ was found that holds its electron and lies less than 1 eV above CO, in ωB97X-D3(BJ) and without zero-point energy."]}], "thresholds": [{"bond dissociation energy at 0 K": "RuMe(CO)2 → RuMe(CO) + CO", "eV": {"ωB97M-V": 1.54, "PBE0-D3(BJ)": 1.81, "r²SCAN-D4": 1.94, "B2GP-PLYP-D3(BJ)": 1.74, "CCSD(T)": 1.61}, "agreement": "They agree on its sign, and span 0.40 eV (26% of ωB97M-V's).", "of_which_eV": {"zero-point": -0.08, "spin–orbit": -0.01}}, {"dissociative ionisation": "e⁻ + RuMe(CO)2 → RuMe(CO)⁺ + CO + 2 e⁻", "eV": {"ωB97M-V": 8.94, "PBE0-D3(BJ)": 9.28, "r²SCAN-D4": 9.5, "B2GP-PLYP-D3(BJ)": 9.38, "CCSD(T)": 9.15}, "agreement": "They agree on its sign, and span 0.56 eV (6% of ωB97M-V's).", "of_which_eV": {"zero-point": -0.08, "spin–orbit": 0.0}, "dissociation_energy_of_RuMe(CO)2⁺_into_these_in_ωB97M-V_eV": 1.81}, {"dissociative ionisation": "e⁻ + RuMe(CO)2 → RuMe(CO) + CO⁺ + 2 e⁻", "eV": {"ωB97M-V": 15.76, "PBE0-D3(BJ)": 15.78, "r²SCAN-D4": 15.78, "B2GP-PLYP-D3(BJ)": 15.76, "CCSD(T)": 15.61}, "agreement": "They agree on its sign, and span 0.17 eV (1% of ωB97M-V's).", "of_which_eV": {"zero-point": -0.08, "spin–orbit": -0.01}, "dissociation_energy_of_RuMe(CO)2⁺_into_these_in_ωB97M-V_eV": 8.62}, {"dissociative attachment": "e⁻ + RuMe(CO)2 → RuMe(CO)⁻ + CO", "eV": {"ωB97M-V": 0.42, "PBE0-D3(BJ)": 0.65, "r²SCAN-D4": 0.79, "B2GP-PLYP-D3(BJ)": 0.51, "CCSD(T)": 0.35}, "agreement": "They agree on its sign, and span 0.44 eV (105% of ωB97M-V's).", "of_which_eV": {"zero-point": -0.16, "spin–orbit": -0.01}, "dissociation_energy_of_RuMe(CO)2⁻_into_these_in_ωB97M-V_eV": 2.17}, {"ion pair": "e⁻ + RuMe(CO)2 → RuMe(CO)⁻ + CO⁺ + e⁻", "eV": {"ωB97M-V": 14.63, "PBE0-D3(BJ)": 14.63, "r²SCAN-D4": 14.62, "B2GP-PLYP-D3(BJ)": 14.54, "CCSD(T)": 14.34}, "agreement": "They agree on its sign, and span 0.29 eV (2% of ωB97M-V's).", "of_which_eV": {"zero-point": -0.15, "spin–orbit": -0.01}}]}], "notes": ["In ωB97M-V the lowest dissociative ionisation here is e⁻ + RuMe(CO)2 → RuMe(CO)⁺ + CO + 2 e⁻, at 8.94 eV. It's the lowest in the other methods too.", "In ωB97M-V the lowest dissociative attachment here is e⁻ + RuMe(CO)2 → RuMe(CO)⁻ + CO, at 0.42 eV. Another is lower in r²SCAN-D4."]}, "structures": [{"species": "RuMe(CO)2", "spin": "doublet", "⟨S²⟩_in_ωB97M-V": 0.76, "in_ωB97X-D3(BJ)": {"parts": [{"part": "Ru", "count": 1, "Hirshfeld_charge_e": 0.41, "Hirshfeld_spin": 0.98}, {"part": "Me", "count": 1, "distances_Å": {"Ru–C": 2.083}, "Hirshfeld_charge_e": -0.24, "Hirshfeld_spin": 0.01}, {"part": "CO", "count": 1, "distances_Å": {"Ru–C": 1.945}, "Hirshfeld_charge_e": -0.1, "Hirshfeld_spin": -0.01}, {"part": "CO", "count": 1, "distances_Å": {"Ru–C": 1.814}, "Hirshfeld_charge_e": -0.07, "Hirshfeld_spin": 0.01}], "angles_degrees": {"C–Ru–C": [92, 94, 174]}, "zero_point_energy_eV": 1.404, "atoms_Å": "Ru 0.000 0.000 0.000; C 1.031 -0.813 -1.617; H 1.514 -0.094 -2.286; H 1.766 -1.586 -1.373; H 0.223 -1.303 -2.195; C -1.141 0.674 1.423; O -1.779 1.084 2.274; C 1.484 0.717 0.759; O 2.431 1.161 1.222"}}, {"species": "RuMe(CO)2⁺", "spin": "singlet", "spins_relaxed": ["singlet", "triplet", "quintet"], "starts_relaxed": {"by the learned potential": 25, "by DFT": 4}, "in_ωB97X-D3(BJ)": {"parts": [{"part": "Ru", "count": 1, "Hirshfeld_charge_e": 0.67}, {"part": "Me", "count": 1, "distances_Å": {"Ru–C": 1.999}, "Hirshfeld_charge_e": 0.06}, {"part": "CO", "count": 2, "distances_Å": {"Ru–C": 1.846}, "Hirshfeld_charge_e": 0.14}], "angles_degrees": {"C–Ru–C": [88, 93]}, "zero_point_energy_eV": 1.466, "atoms_Å": "Ru 0.000 0.000 0.000; C -0.200 -0.145 -1.984; H -0.510 0.729 -2.553; H 0.794 -0.477 -2.319; H -0.936 -0.954 -2.109; C -1.570 0.950 0.200; O -2.526 1.543 0.274; C 0.876 1.622 -0.096; O 1.392 2.619 -0.200"}}, {"species": "RuMe(CO)2⁻", "spin": "singlet", "spins_relaxed": ["singlet", "triplet"], "starts_relaxed": {"by the learned potential": 21, "by DFT": 3}, "in_ωB97X-D3(BJ)": {"parts": [{"part": "Ru", "count": 1, "Hirshfeld_charge_e": 0.07}, {"part": "Me", "count": 1, "distances_Å": {"Ru–C": 2.162}, "Hirshfeld_charge_e": -0.42}, {"part": "CO", "count": 1, "distances_Å": {"Ru–C": 1.829}, "Hirshfeld_charge_e": -0.34}, {"part": "CO", "count": 1, "distances_Å": {"Ru–C": 1.766}, "Hirshfeld_charge_e": -0.31}], "angles_degrees": {"C–Ru–C": [85, 113, 162]}, "zero_point_energy_eV": 1.365, "atoms_Å": "Ru 0.000 0.000 0.000; C 0.767 -0.978 -1.768; H 1.195 -0.300 -2.519; H 1.500 -1.772 -1.574; H -0.106 -1.466 -2.247; C -1.129 0.608 1.304; O -1.894 0.973 2.109; C 1.255 0.845 0.911; O 2.091 1.404 1.509"}}], "notes_on_the_results": {"doubts": ["ωB97M-V is 0.46 eV from CCSD(T) for the adiabatic electron affinity (and over 0.35 eV for the vertical electron affinity and 1 threshold), so the main value is unsure.", "The methods disagree on the spin of RuMe(CO)⁻: the singlet is lower in B2GP-PLYP-D3(BJ), by up to 0.23 eV. The relaxed RuMe(CO)⁻ is taken as the triplet in every method."]}, "run_times": ["ωB97X-D3(BJ) relaxations of a neutral species, with its vibrations, and its single points in four functionals and with spin–orbit coupling, and its ions at that structure, its Hartree–Fock orbitals and its dipole in small fields, in PySCF (9 atoms): 1,143 s on 8 vCPUs (AMD EPYC).", "CCSD(T) in a quadruple-zeta basis, in PySCF, 18 runs (5 to 9 atoms): 101 to 2,518 s each on 16 vCPUs (AMD EPYC, Intel Xeon).", "search over the ions' shapes, conformers and spins, with the learned potential OrbMol-v2, 4 runs (4 to 9 atoms): 17 to 82 s each on 4 vCPUs (AMD EPYC).", "ωB97X-D3(BJ) relaxations of a cation, with its vibrations, and its single points in four functionals and with spin–orbit coupling, in PySCF (9 atoms): 626 s on 8 vCPUs (AMD EPYC).", "ωB97X-D3(BJ) relaxations of an anion, with its vibrations, and its single points in four functionals and with spin–orbit coupling, in PySCF (9 atoms): 606 s on 8 vCPUs (AMD EPYC).", "ωB97X-D3(BJ) relaxations of a neutral species, with its vibrations, and its single points in four functionals and with spin–orbit coupling, and its ions at that structure, its Hartree–Fock orbitals and its dipole in small fields, in PySCF, 4 runs (2 to 7 atoms): 21 to 1,208 s each on 4 vCPUs (AMD EPYC).", "ωB97X-D3(BJ) relaxations of a cation, with its vibrations, and its single points in four functionals and with spin–orbit coupling, in PySCF, 4 runs (2 to 7 atoms): 17 to 838 s each on 4 vCPUs (AMD EPYC, Intel Xeon).", "ωB97X-D3(BJ) relaxations of an anion, with its vibrations, and its single points in four functionals and with spin–orbit coupling, in PySCF, 3 runs (4 to 7 atoms): 29 to 1,191 s each on 4 vCPUs (AMD EPYC).", "CCSD(T) in a quadruple-zeta basis, in PySCF, 5 runs (2 to 4 atoms): 7 to 14 s each on 4 vCPUs (AMD EPYC).", "search over shapes, conformers and spins, with the learned potential OrbMol-v2 (7 atoms): 36 s on 4 vCPUs (AMD EPYC).", "ωB97X-D3(BJ) relaxations of an anion, in PySCF (2 atoms): 14 s on 4 vCPUs (AMD EPYC)."]}